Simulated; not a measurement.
{"fragment": "Ru(EtCp)2", "formula": "RuC14H18", "covered_by": "CH3CH(CH2)CH3*, 3 in the cell, or 1.9 a nm²", "abbreviations": {"CH3CH(CH2)CH3": "isobutyl, C4H9", "EtCp": "ethylcyclopentadienyl, C7H9"}, "face": "RuAl(100)", "about": "Part of a network of reactions for the thermal atomic layer deposition of RuAl on itself. The slab was cut from the crystal at rev-vdW-DF2's lattice (a = 2.993 Å), and is 8.8 Å thick, with its lowest 57% of atoms held and Al outermost. In rev-vdW-DF2 it had the lowest surface energy of 8 endings of 5 low-index faces that aren't polar, each in its smallest cell, at chemical potentials midway between those of the film's equilibria with its two neighbouring solids. In rev-vdW-DF2's tests of this slab with Cl, CO and an adatom, a finer k-mesh than the energies' moved an energy of adsorption by up to 0.02 eV (0.9%), a wider cell (where the site was the same) by 0.02 eV (0.9%), and more held layers by 0.02 eV (1.2%), where the percentages are of those energies' mean size.", "method": "Plane-wave PAW DFT in our DFT code. rev-vdW-DF2 made the structures and vibrations, from starts that learned potentials proposed, and r²SCAN+rVV10, optB88-vdW and RPBE are single points on those structures. optB88-vdW is close kin to rev-vdW-DF2, so their agreement shows little. RPBE has no dispersion, so it binds large fragments too weakly, to the slab and to each other. A star marks what is adsorbed. Energies are electronic, with no zero-point energy unless they say so. PET-MAD ran with D3 dispersion. The slab is Al72Ru54, with its lowest 72 atoms held, in a cell of 1.61 nm² by 32.5 Å, with a dipole correction. Its k-mesh is 2×2 shifted for structures and 3×3 for energies, which are extrapolated from a Gaussian smearing of 0.2 eV. Each energy had a search for lower electronic states. rev-vdW-DF2's also tested for a magnet, and the other methods have spin only where it found one. In a bond or a structure the slab's atoms are marked (s) and the layer's (l), and z is from the slab's highest atom under the layer alone. Atoms count as bonded within 1.22 times the sum of their covalent radii plus 0.1 Å, and hollows of different stacking aren't told apart. Wavenumbers are with the slab held still, so by the reduced mass the stretch of a bond to one of its atoms is too low, by up to about half where that atom is much the lighter. The layer is held still too, so the stretch of a heavy atom's bond to one of its light atoms can be several times too low. The layer's copies are spectators, and whatever the equation names is added to them. Every structure has that same count, which stay whole on the slab but are arranged anew, and its energy is taken against the layer alone, as its own search arranged it, which needn't be the lowest way. What is added can squeeze the spectators into the rest of a small cell, which can cost more than on a wide face at this coverage. Only a metal atom that is added, bare or in a complex, may bond to spectators, and not if one of its ligands is their like. Any other bond to one counts as another species, and so as another step. Whether such a layer would form, or last at a process's temperature, isn't tested here.", "the_layer_alone_in_rev-vdW-DF2": {"copies_by_their_bonds": {"C to 1 Al": 3}}, "known_errors": ["Against 9 binding energies of H, O and small molecules on Ru, Rh and Ir, derived from measurements, the mean absolute error was 0.33 eV (29% of the mean size) in rev-vdW-DF2, 0.49 (43%) in r²SCAN+rVV10, 0.33 (29%) in optB88-vdW and 0.29 (25%) in RPBE. In rev-vdW-DF2, all of them were too strong. RPBE's error is mostly that of NH₃ and two alkanes, which it binds too weakly or not at all. In rev-vdW-DF2, 7 differences between them of over 0.2 eV (0.61 on average) were 25% off, and 100% had the right sign. So rev-vdW-DF2 missed our pass mark (0.2 eV and 25%, with differences under 50% off and 85% right in sign). Trends between faces are barely tested. No measured case had a halogen, a precursor or a large ligand, or was on Mo or a compound.", "In all 26 whole reactions that were checked against tabulated enthalpies (of metal halides, carbonyls and RuO₄), all four methods put the way from the gaseous precursor to the film too far uphill, by a mean 1.6 to 1.9 eV a molecule (47% to 57% of the mean size). Their spread doesn't show this error, and how it's shared among the steps is unknown.", "That check is of clean faces. Among spectators only two values were checked, water's binding among O on Ru and CO's barrier to burning among O on Rh (with 0.44 of a layer, against the measured 0.5), and the mean absolute error was 0.18 eV (20% of the mean size) in rev-vdW-DF2, 0.33 (37%) in r²SCAN+rVV10, 0.18 (21%) in optB88-vdW and 0.27 (30%) in RPBE. These are too few for a pass.", "A lower arrangement may exist. A fragment that is no step's reactant has seldom had such a start.", "Of 161 random states and tops on covered faces, a search twice as long from another seed found one lower by over 0.1 eV for 29 (18%), by 1.12 eV at most, and only a higher one for 25. It found one for 1 of the 2 that had none.", "In 14 random cases with no spin in the narrower cells, VASP's r²SCAN+rVV10 gave the saddles' heights over their two ends within 0.008 eV of this program's on average (1.0% of their mean size), and 0.04 eV at worst."], "search": "The learned potential PET-MAD relaxed 56 starts, and then 32 changes to the lowest. The starts brought the free molecule down onto the layer or into a hole in it, or took its poses from the clean face, so a lower form may lie behind a barrier. Another learned potential relaxed the lowest again. DFT relaxed 5 of the proposed structures.", "reaction": "Ru(EtCp)2(g) → Ru(EtCp)2*", "its_energy_eV": {"covered": {"rev-vdW-DF2": -1.14, "r²SCAN+rVV10": -1.17, "optB88-vdW": -1.4, "RPBE": 0.35, "range": "1.75 eV, 172% of their mean size (0.26 eV without RPBE)", "signs": "differ, but only by RPBE's"}, "clean": {"rev-vdW-DF2": -0.75, "r²SCAN+rVV10": -0.79, "optB88-vdW": -0.88, "RPBE": 0.29}}, "rise_from_the_clean_face_eV": {"rev-vdW-DF2": -0.39, "r²SCAN+rVV10": -0.38, "optB88-vdW": -0.52, "RPBE": 0.06, "range": "0.58 eV, 172% of their mean size (0.14 eV without RPBE)", "signs": "differ, but only by RPBE's"}, "in_rev-vdW-DF2": {"bonded": "no bond to the slab", "bonded_on_the_clean_face": "no bond to the slab", "bonds_to_the_slab_Å": "none, and the nearest contact is 2.49 Å", "own_bonds_Å": {"C2–C6": 1.53, "Ru1–C9": 2.19, "C6–C9": 1.5, "Ru1–C10": 2.18, "C9–C10": 1.44, "Ru1–C12": 2.18, "C10–C12": 1.43, "Ru1–C14": 2.19, "C12–C14": 1.43, "Ru1–C16": 2.19, "C9–C16": 1.44, "C14–C16": 1.43, "C18–C22": 1.52, "Ru1–C25": 2.19, "C22–C25": 1.5, "Ru1–C26": 2.19, "C25–C26": 1.44, "Ru1–C28": 2.19, "C26–C28": 1.44, "Ru1–C30": 2.18, "C28–C30": 1.44, "Ru1–C32": 2.17, "C25–C32": 1.44, "C30–C32": 1.44}, "bader_charge_e": -0.11, "bader_charges_e": {"Ru1": 0.61, "C2": 0.03, "C6": 0.07, "C9": -0.08, "C10": -0.11, "C12": -0.11, "C14": -0.1, "C16": -0.11, "C18": 0.03, "C22": 0.07, "C25": -0.09, "C26": -0.13, "C28": -0.14, "C30": -0.18, "C32": -0.17}, "work_function_eV": {"the_layer_alone": 3.75, "with_it": 3.39}, "wavenumbers_cm-1": "25 31 36 41 46 56 57 83 90 111 135 164 184 217 227 253 286 333 357 383 405 406 430 434 469 558 572 586 593 617 627 750 767 786 793 803 807 811 822 826 841 854 871 884 890 962 966 994 1007 1019 1027 1032 1039 1041 1044 1046 1057 1182 1192 1198 1214 1229 1250 1290 1301 1330 1340 1351 1353 1355 1364 1367 1382 1398 1426 1434 1439 1443 1450 1451 1458 2755 2907 2928 2942 2949 2967 2991 3002 3006 3017 3091 3113 3123 3124 3129 3135 3137 3146", "to_the_nearest_spectators_Å": ["H27–H(l) 2.26", "H17–H(l) 2.50", "H29–H(l) 2.55"], "structure_Å": "Ru1 0.00 0.00 4.57; C2 -3.07 2.20 4.81; H3 -2.72 1.82 3.84; H4 -3.64 3.13 4.63; H5 -3.77 1.47 5.24; C6 -1.89 2.47 5.75; H7 -2.26 2.86 6.71; H8 -1.25 3.26 5.32; C9 -1.04 1.26 6.04; C10 -1.48 -0.10 6.17; H11 -2.50 -0.45 6.03; C12 -0.35 -0.92 6.52; H13 -0.37 -1.99 6.70; C14 0.80 -0.06 6.61; H15 1.81 -0.38 6.85; C16 0.38 1.27 6.31; H17 1.02 2.15 6.29; C18 -1.43 -3.45 3.47; H19 -1.46 -4.54 3.58; H20 -1.76 -2.99 4.42; H21 -2.15 -3.17 2.69; C22 -0.02 -2.98 3.11; H23 0.27 -3.46 2.14; H24 0.72 -3.35 3.84; C25 0.14 -1.50 2.98; C26 1.38 -0.78 3.06; H27 2.35 -1.23 3.29; C28 1.15 0.61 2.81; H29 1.89 1.40 2.80; C30 -0.26 0.77 2.55; H31 -0.77 1.71 2.36; C32 -0.88 -0.53 2.66; H33 -1.95 -0.73 2.55; H(l) 3.77 -2.69 2.31; H(l) 0.97 3.37 4.11; H(l) 3.83 2.85 3.60"}, "run_times": ["a search for a fragment's layers with the learned potential PET-MAD (269 atoms): 10,760 s on 16 vCPUs (AMD EPYC).", "anneals by molecular dynamics, and relaxations with a learned potential, and not DFT (165 atoms): 103 s on one shared H100.", "relaxations with a learned potential, and not DFT, 2 runs (165 to 198 atoms): 2 s each on one shared H100.", "rev-vdW-DF2 relaxation of a slab in our DFT code, 9 runs (165 to 198 atoms): 365 to 1,271 s each on 16 vCPUs (AMD EPYC, Intel Xeon).", "rev-vdW-DF2 single point on a slab in our DFT code, with a search for lower electronic states, 3 runs (165 atoms): 113 to 759 s each on 16 vCPUs (AMD EPYC, Intel Xeon).", "a search for a fragment's poses with the learned potential PET-MAD (159 atoms): 1,028 s on 16 vCPUs (AMD EPYC).", "a search for a fragment's poses among spectators with the learned potential PET-MAD (198 atoms): 1,104 s on 16 vCPUs (Intel Xeon).", "r²SCAN+rVV10 single point on a slab in our DFT code, with a search for lower electronic states, 2 runs (165 to 198 atoms): 364 to 397 s each on 16 vCPUs (AMD EPYC, Intel Xeon).", "optB88-vdW single point on a slab in our DFT code, with a search for lower electronic states, 2 runs (165 to 198 atoms): 165 to 420 s each on 16 vCPUs (AMD EPYC, Intel Xeon).", "RPBE single point on a slab in our DFT code, with a search for lower electronic states, 2 runs (165 to 198 atoms): 88 to 195 s each on 16 vCPUs (AMD EPYC, Intel Xeon).", "a run of our DFT code that needed more memory (198 atoms): 323 s on 16 vCPUs (AMD EPYC).", "rev-vdW-DF2 single point on a slab in our DFT code, with a search for lower electronic states (198 atoms): 310 s on 32 vCPUs (AMD EPYC).", "rev-vdW-DF2 force constants of an adsorbate by finite differences in our DFT code, 6 runs (198 atoms): 1,125 to 2,616 s each on 16 vCPUs (AMD EPYC, Intel Xeon)."]}